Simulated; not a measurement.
{"case": "Pb in place of Si at the interface of GaP on Si(001)", "method": "The results below are calculated by density functional theory, and not measured. Each follows the name of its functional. The learned potential PET-MAD relaxed 106 starting structures. From its lowest and displacements of the best, r²SCAN in our DFT code (PAW, 500 eV, Gaussian smearing of 0.1 eV) relaxed 13 to 0.02 eV/Å on a shifted 3×3 k-mesh, and gave the listed sites' values on 7×7. The cell keeps the clean superlattice's size. HSE06, also in our DFT code, ran on the whole cell at r²SCAN's structures. Its value is its difference from r²SCAN on 3×3, added to r²SCAN's. Taking that on 2×2 instead moves the energies and shifts that are given by up to 0.01 eV. Band edges are the bulk crystal's in the same functional, placed in the cell by the potential at its atoms. For the lower density, only each region's lowest site, and any undistorted rival of a distorted one, were relaxed again by r²SCAN in a wider cell, with spin where they had it and values on 4×4. The meshes leave a change of under about 0.03 eV between the densities unresolved. A site has spin only where a moment is given. Nothing has spin–orbit coupling.", "check_against_measurements": "Eight partition energies, of B, P and As between Si or Ge and SiGe and of Be and Zn at junctions on GaAs and InP, were compared with values worked out from measured concentrations, after scaling to the measured alloy where that differed. r²SCAN had the preferred side right in all eight and missed them by 0.05 eV (root mean square), and HSE06 by 0.07 eV, against 0.12 eV for guessing no preference. Arsenic was tested only against Ge, and the values on Si are means over two ordered alloys, of which that with 25% Ge gave P no preference. No measurement tested the segregation energies to the interface itself, the shifts, the offsets, any interstitial, any other dopant or host, or any other sort of junction.", "numerical_checks": "In 13 cases at such junctions, r²SCAN single points in VASP came within 0.02 eV of our DFT code's for one segregation energy each and any shift, and a finer k-mesh moved those by up to 0.02 eV. A longer search found no lower site for that energy. In eight more, with Li, Na, Cu, Br, Tl, Pb, Sc and Cd, r²SCAN in VASP came within 0.03 eV.", "limits": "This is one ordered interface at 0 K, with one dopant atom in each cell. It has no steps, dislocations, vacancies, clusters or second phases, which can dominate a real sample, and nothing tests whether so much of the dopant would dissolve.", "interface": "Calculated figures here are r²SCAN's, unless another method is named. The cell is a coherent (001) superlattice of 27 Å of Si and 27 Å of GaP, in the diamond and zinc-blende structures, at r²SCAN's lattice constant of Si (a = 5.444 Å). The GaP is compressed by 0.1% in the plane. Each interface has one plane of Si and Ga in a chequered pattern, between a plane of Si and one of P, which keeps it neutral. The atoms and the period were relaxed in r²SCAN from the ideal lattice's sites. No other arrangement was tried, and there are no dislocations.", "definitions": "The segregation energy is that of the cell with Pb on the lowest site found at the interface, less that with it on the lowest found in one side's interior, both in place of Si. It is negative where the dopant prefers the interface, which reaches from about 3.4 Å under the boundary to 3.4 Å over it. The boundary is the height at which Si, below, meets GaP. The energies in sites count from that lowest site at the interface. Every cell is neutral and has one dopant, so in an interior too the dopants form a sheet. Its carriers can pass to the other side, 1 to 2 nm away, so that reference isn't a bulk crystal's at a set Fermi level. The shift is the rise that the dopant gives to the bands of GaP against those of Si, from the electrostatic potential at each side's deep atoms, followed along its slope to the boundary. Only one of the cell's two interfaces is doped. An offset is the edge of GaP less that of Si. Pb was also tried as an interstitial, with DFT only where the potential put that near the lowest. Sites that replace different atoms are compared at the chemical potentials that the crystals Si and GaP set. It wasn't tried in place of Ga or P, where it may lie lower.", "dopant_density_in_1e14_per_cm2": 1.69, "segregation_energy_eV": {"from the interior of Si": {"r2SCAN": -0.07, "HSE06": -0.04}}, "band_offset_shift_eV": {"r2SCAN": 0.11, "HSE06": 0.12}, "lowest_site_at_the_interface": {"relaxed_in": "r2SCAN", "place": "the first atomic layer of Si", "sort": "in place of Si", "height_over_the_boundary_A": -0.1, "neighbours": "2 Si at 2.56 Å and 2 P at 2.59 Å", "replaces_atom": 79}, "band_offsets_eV": {"r2SCAN": {"clean": {"valence": -0.71, "conduction": 0.36}, "doped": {"valence": -0.6, "conduction": 0.47}}, "HSE06": {"clean": {"valence": -0.76, "conduction": 0.32}, "doped": {"valence": -0.64, "conduction": 0.44}}}, "at_a_lower_density_in_r2SCAN": {"dopant_density_in_1e14_per_cm2": 0.84, "segregation_energy_eV": {"from the interior of Si": -0.08}, "band_offset_shift_eV": 0.06, "neighbours_at_the_interface": "2 Si at 2.56 Å and 2 P at 2.60 Å"}, "sites": [{"relaxed_in": "r2SCAN", "place": "the interior of Si", "sort": "in place of Si", "height_over_the_boundary_A": -15.0, "neighbours": "4 Si at 2.56 to 2.57 Å", "replaces_atom": 33, "counts_as_the_interface": false, "energy_eV": {"r2SCAN": 0.07, "HSE06": 0.04}}, {"relaxed_in": "r2SCAN", "place": "the seventh atomic layer of Si", "sort": "in place of Si", "height_over_the_boundary_A": -8.1, "neighbours": "4 Si at 2.57 Å", "replaces_atom": 53, "counts_as_the_interface": false, "energy_eV": {"r2SCAN": 0.07}}, {"relaxed_in": "r2SCAN", "place": "the third atomic layer of Si", "sort": "in place of Si", "height_over_the_boundary_A": -2.7, "neighbours": "4 Si at 2.57 Å", "replaces_atom": 69, "counts_as_the_interface": true, "energy_eV": {"r2SCAN": 0.04, "HSE06": 0.01}, "band_offset_shift_eV": {"r2SCAN": 0.02, "HSE06": 0.02}}, {"relaxed_in": "r2SCAN", "place": "the second atomic layer of Si", "sort": "in place of Si", "height_over_the_boundary_A": -1.4, "neighbours": "1 Ga at 2.55 Å and 3 Si at 2.55 to 2.56 Å", "replaces_atom": 73, "counts_as_the_interface": true, "energy_eV": {"r2SCAN": 0.15}, "band_offset_shift_eV": {"r2SCAN": -0.05}}, {"relaxed_in": "r2SCAN", "place": "the first atomic layer of Si", "sort": "in place of Si", "height_over_the_boundary_A": -0.1, "neighbours": "2 Si at 2.56 Å and 2 P at 2.59 Å", "replaces_atom": 79, "counts_as_the_interface": true, "energy_eV": {"r2SCAN": 0.0, "HSE06": 0.0}, "band_offset_shift_eV": {"r2SCAN": 0.11, "HSE06": 0.12}}], "change_in_an_electrons_potential_energy": {"about": "In r²SCAN, with the dopant on that lowest site: the median over the other atoms in slices of 4 Å, against the deep atoms of Si.", "height_over_the_boundary_A": [-25, -22, -18, -14, -10, -5, -2, 2, 5, 10, 14, 18, 22, 26], "eV": [0.02, 0.02, 0.01, 0.0, -0.01, -0.04, -0.04, 0.07, 0.06, 0.06, 0.05, 0.04, 0.03, 0.03]}, "structures": {"about": "Cartesian positions in Å, both relaxed in r²SCAN. The doped one has the lowest site at the interface, and began from PET-MAD's relaxed structure. Atoms count from 1.", "cell": [[7.6995, 0.0, 0.0], [0.0, 7.6995, 0.0], [0.0, 0.0, 54.4692]], "boundary_z": 26.53, "clean": ["Si 1.954 0.000 0.697", "Si 5.804 3.850 0.697", "Si 5.744 0.000 0.697", "Si 1.895 3.850 0.697", "Si 1.924 1.925 2.053", "Si 5.774 5.775 2.053", "Si 1.924 5.775 2.053", "Si 5.774 1.925 2.053", "Si 3.849 1.946 3.414", "Si -0.001 5.796 3.414", "Si 3.849 5.754 3.414", "Si -0.001 1.904 3.415", "Si -0.001 0.000 4.793", "Si 3.849 3.850 4.792", "Si 3.849 0.000 4.757", "Si -0.001 3.850 4.757", "Si 1.932 0.000 6.136", "Si 5.782 3.850 6.136", "Si 5.766 0.000 6.136", "Si 1.917 3.850 6.136", "Si 1.924 1.925 7.497", "Si 5.774 5.775 7.497", "Si 1.924 5.775 7.497", "Si 5.774 1.925 7.497", "Si 3.849 1.928 8.858", "Si -0.001 5.778 8.858", "Si 3.849 5.772 8.858", "Si -0.001 1.922 8.857", "Si -0.001 0.000 10.221", "Si 3.849 3.850 10.221", "Si 3.849 0.000 10.216", "Si -0.001 3.850 10.216", "Si 1.925 0.000 11.580", "Si 5.775 3.850 11.580", "Si 5.773 0.000 11.580", "Si 1.923 3.850 11.580", "Si 1.924 1.925 12.941", "Si 5.774 5.775 12.941", "Si 1.924 5.775 12.941", "Si 5.774 1.925 12.941", "Si 3.849 1.924 14.302", "Si -0.001 5.774 14.302", "Si 3.849 5.775 14.302", "Si -0.001 1.926 14.302", "Si -0.001 0.000 15.661", "Si 3.849 3.850 15.661", "Si 3.848 0.000 15.665", "Si -0.001 3.850 15.665", "Si 1.921 0.000 17.024", "Si 5.771 3.850 17.024", "Si 5.776 0.000 17.024", "Si 1.927 3.850 17.024", "Si 1.924 1.925 18.385", "Si 5.774 5.775 18.385", "Si 1.924 5.775 18.385", "Si 5.773 1.925 18.385", "Si 3.849 1.917 19.746", "Si -0.001 5.767 19.746", "Si 3.849 5.783 19.746", "Si -0.001 1.933 19.746", "Si -0.001 0.000 21.089", "Si 3.849 3.850 21.089", "Si 3.849 0.000 21.125", "Si -0.001 3.850 21.125", "Si 1.903 0.000 22.467", "Si 5.753 3.850 22.467", "Si 5.795 0.000 22.467", "Si 1.945 3.850 22.467", "Si 1.924 1.925 23.829", "Si 5.774 5.774 23.829", "Si 1.924 5.775 23.829", "Si 5.774 1.925 23.829", "Si 3.849 1.894 25.184", "Si 0.000 5.745 25.184", "Si 3.849 5.803 25.184", "Si -0.001 1.954 25.185", "Ga -0.001 0.000 26.506", "Ga 3.849 3.849 26.506", "Si 3.849 -0.001 26.549", "Si 0.000 3.850 26.549", "P 1.971 0.000 27.891", "P 5.821 3.850 27.890", "P 5.727 0.000 27.891", "P 1.877 3.849 27.891", "Ga 1.924 1.924 29.258", "Ga 5.774 5.775 29.259", "Ga 1.925 5.774 29.259", "Ga 5.774 1.925 29.258", "P 3.849 1.945 30.623", "P 0.000 5.795 30.623", "P 3.850 5.754 30.623", "P -0.001 1.904 30.623", "Ga 0.000 0.000 32.006", "Ga 3.849 3.850 32.006", "Ga 3.849 0.000 31.971", "Ga 0.000 3.850 31.971", "P 1.932 0.000 33.353", "P 5.782 3.850 33.353", "P 5.767 0.000 33.353", "P 1.917 3.850 33.353", "Ga 1.925 1.925 34.718", "Ga 5.774 5.775 34.718", "Ga 1.925 5.775 34.718", "Ga 5.774 1.925 34.718", "P 3.850 1.927 36.082", "P 0.000 5.777 36.082", "P 3.849 5.773 36.082", "P 0.000 1.923 36.082", "Ga 0.000 0.000 37.448", "Ga 3.849 3.850 37.448", "Ga 3.850 0.000 37.445", "Ga 0.000 3.850 37.445", "P 1.925 0.000 38.811", "P 5.775 3.850 38.811", "P 5.774 0.000 38.811", "P 1.924 3.850 38.811", "Ga 1.924 1.925 40.176", "Ga 5.774 5.775 40.176", "Ga 1.924 5.775 40.176", "Ga 5.774 1.925 40.176", "P 3.849 1.925 41.540", "P 0.000 5.774 41.540", "P 3.849 5.775 41.540", "P 0.000 1.926 41.540", "Ga -0.001 0.000 42.903", "Ga 3.849 3.850 42.903", "Ga 3.849 0.000 42.906", "Ga 0.000 3.850 42.906", "P 1.922 0.000 44.269", "P 5.772 3.850 44.269", "P 5.776 0.000 44.269", "P 1.926 3.850 44.269", "Ga 1.924 1.925 45.634", "Ga 5.774 5.775 45.634", "Ga 1.924 5.775 45.634", "Ga 5.774 1.925 45.634", "P 3.849 1.918 46.998", "P -0.001 5.767 46.998", "P 3.849 5.783 46.998", "P -0.001 1.933 46.998", "Ga 0.000 0.000 48.345", "Ga 3.849 3.850 48.345", "Ga 3.849 0.000 48.380", "Ga -0.001 3.850 48.380", "P 1.904 0.000 49.728", "P 5.753 3.850 49.728", "P 5.794 0.000 49.728", "P 1.945 3.850 49.728", "Ga 1.924 1.925 51.093", "Ga 5.774 5.775 51.093", "Ga 1.924 5.775 51.093", "Ga 5.774 1.925 51.092", "P 3.849 1.878 52.460", "P -0.001 5.728 52.461", "P 3.849 5.822 52.461", "P -0.001 1.972 52.460", "Ga -0.001 0.001 53.845", "Ga 3.849 3.850 53.845", "Si 3.849 0.000 53.802", "Si -0.001 3.850 53.802"], "doped": ["Si 1.965 -0.001 0.670", "Si 5.815 3.849 0.670", "Si 5.756 -0.001 0.670", "Si 1.906 3.849 0.670", "Si 1.936 1.924 2.022", "Si 5.785 5.774 2.022", "Si 1.936 5.774 2.022", "Si 5.785 1.924 2.022", "Si 3.860 1.945 3.379", "Si 0.011 5.795 3.379", "Si 3.860 5.753 3.379", "Si 0.011 1.903 3.379", "Si 0.011 -0.001 4.754", "Si 3.860 3.849 4.754", "Si 3.860 -0.001 4.717", "Si 0.011 3.849 4.718", "Si 1.944 -0.001 6.093", "Si 5.793 3.849 6.093", "Si 5.777 -0.001 6.093", "Si 1.928 3.849 6.093", "Si 1.936 1.923 7.450", "Si 5.785 5.774 7.450", "Si 1.936 5.774 7.450", "Si 5.785 1.923 7.450", "Si 3.860 1.926 8.808", "Si 0.011 5.777 8.806", "Si 3.860 5.770 8.808", "Si 0.011 1.919 8.806", "Si 0.011 -0.002 10.168", "Si 3.860 3.848 10.167", "Si 3.860 -0.002 10.164", "Si 0.011 3.848 10.159", "Si 1.936 -0.002 11.524", "Si 5.788 3.848 11.520", "Si 5.785 -0.002 11.524", "Si 1.933 3.848 11.519", "Si 1.934 1.925 12.879", "Si 5.787 5.770 12.879", "Si 1.934 5.770 12.879", "Si 5.787 1.925 12.879", "Si 3.860 1.926 14.232", "Si 0.011 5.770 14.240", "Si 3.860 5.768 14.232", "Si 0.011 1.925 14.240", "Si 0.011 -0.002 15.593", "Si 3.860 3.847 15.595", "Si 3.860 -0.002 15.580", "Si 0.011 3.847 15.604", "Si 1.942 -0.003 16.941", "Si 5.780 3.847 16.959", "Si 5.778 -0.002 16.941", "Si 1.941 3.847 16.959", "Si 1.944 1.913 18.307", "Si 5.777 5.782 18.307", "Si 1.944 5.781 18.307", "Si 5.777 1.913 18.307", "Si 3.861 1.911 19.681", "Si 0.010 5.787 19.647", "Si 3.861 5.782 19.681", "Si 0.011 1.906 19.647", "Si 0.011 -0.003 21.029", "Si 3.861 3.847 21.023", "Si 3.861 -0.003 21.067", "Si 0.010 3.847 20.966", "Si 1.916 -0.003 22.415", "Si 5.814 3.847 22.342", "Si 5.806 -0.003 22.415", "Si 1.907 3.847 22.341", "Si 1.894 1.958 23.737", "Si 5.828 5.737 23.738", "Si 1.894 5.736 23.737", "Si 5.828 1.957 23.738", "Si 3.861 2.101 24.989", "Si 0.012 5.748 25.169", "Si 3.861 5.590 24.989", "Si 0.012 1.945 25.169", "Ga 0.012 -0.003 26.534", "Ga 3.861 3.846 26.546", "Pb 3.860 -0.004 26.439", "Si 0.011 3.847 26.536", "P 1.827 -0.003 28.038", "P 5.843 3.847 27.905", "P 5.896 -0.002 28.037", "P 1.880 3.847 27.905", "Ga 1.902 1.943 29.327", "Ga 5.822 5.752 29.326", "Ga 1.902 5.751 29.327", "Ga 5.822 1.944 29.326", "P 3.862 1.948 30.649", "P 0.012 5.751 30.725", "P 3.862 5.747 30.649", "P 0.012 1.943 30.725", "Ga 0.012 -0.002 32.053", "Ga 3.862 3.848 32.044", "Ga 3.862 -0.002 31.997", "Ga 0.012 3.847 32.093", "P 1.951 -0.002 33.391", "P 5.774 3.848 33.422", "P 5.773 -0.002 33.391", "P 1.950 3.848 33.421", "Ga 1.946 1.916 34.765", "Ga 5.778 5.780 34.766", "Ga 1.946 5.780 34.765", "Ga 5.779 1.916 34.765", "P 3.862 1.918 36.133", "P 0.012 5.778 36.117", "P 3.862 5.778 36.133", "P 0.012 1.918 36.117", "Ga 0.012 -0.002 37.483", "Ga 3.862 3.848 37.485", "Ga 3.862 -0.002 37.494", "Ga 0.012 3.848 37.474", "P 1.934 -0.001 38.847", "P 5.790 3.848 38.840", "P 5.790 -0.002 38.847", "P 1.935 3.848 38.841", "Ga 1.935 1.925 40.203", "Ga 5.789 5.772 40.203", "Ga 1.935 5.772 40.203", "Ga 5.789 1.925 40.202", "P 3.862 1.924 41.561", "P 0.012 5.772 41.564", "P 3.862 5.773 41.561", "P 0.012 1.926 41.564", "Ga 0.012 -0.001 42.920", "Ga 3.862 3.849 42.919", "Ga 3.862 -0.001 42.921", "Ga 0.012 3.849 42.925", "P 1.935 -0.001 44.280", "P 5.784 3.849 44.282", "P 5.788 -0.001 44.280", "P 1.940 3.849 44.282", "Ga 1.937 1.924 45.640", "Ga 5.786 5.774 45.640", "Ga 1.937 5.774 45.640", "Ga 5.786 1.924 45.640", "P 3.861 1.916 47.000", "P 0.012 5.766 47.000", "P 3.861 5.782 47.000", "P 0.012 1.932 47.000", "Ga 0.011 -0.001 48.341", "Ga 3.861 3.849 48.341", "Ga 3.861 -0.001 48.377", "Ga 0.011 3.849 48.376", "P 1.915 0.000 49.720", "P 5.765 3.849 49.720", "P 5.807 0.000 49.720", "P 1.957 3.849 49.720", "Ga 1.936 1.924 51.079", "Ga 5.786 5.774 51.079", "Ga 1.936 5.774 51.079", "Ga 5.786 1.925 51.079", "P 3.861 1.878 52.442", "P 0.011 5.727 52.442", "P 3.861 5.821 52.442", "P 0.011 1.971 52.442", "Ga 0.011 0.000 53.821", "Ga 3.861 3.849 53.821", "Si 3.861 0.000 53.778", "Si 0.011 3.849 53.778"]}, "run_times": ["r²SCAN relaxation in our DFT code, 17 runs (160 to 320 atoms): 74 to 500 s each on 16 vCPUs (AMD EPYC, Intel Xeon).", "search of the dopant's sites with the learned potential PET-MAD (160 atoms): 363 s on 16 vCPUs (AMD EPYC).", "r²SCAN single point in our DFT code, 14 runs (160 atoms): 34 to 487 s each on 16 vCPUs (AMD EPYC).", "run in our DFT code that needed a larger machine (160 atoms): 222 s on 16 vCPUs (AMD EPYC).", "HSE06 single point in our DFT code (160 atoms): 172 s on 60 vCPUs (Intel Xeon).", "HSE06 single point in our DFT code, 3 runs (160 atoms): 162 to 218 s each on 32 vCPUs (AMD EPYC).", "HSE06 single point in our DFT code, 4 runs (160 atoms): 98 to 173 s each on 16 vCPUs (AMD EPYC).", "r²SCAN single point in our DFT code (320 atoms): 264 s on 60 vCPUs (Intel Xeon).", "r²SCAN single point in our DFT code, 2 runs (320 atoms): 391 to 440 s each on 32 vCPUs (AMD EPYC).", "r²SCAN band edges of a bulk crystal in our DFT code, 4 runs (2 atoms): 4 to 9 s each on 16 vCPUs (AMD EPYC).", "HSE06 band edges of a bulk crystal in our DFT code, 2 runs (2 atoms): 6 to 13 s each on 16 vCPUs (AMD EPYC)."]}